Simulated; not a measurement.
{"formula": "Cs2CoNpO6", "space_group": "I4/mmm", "property": "relaxed structure and formation energy", "method": {"name": "r²SCAN+U (U = 2.3 eV on Co)", "program": "dft", "known_error": "On oxides and halides with a U in our tests, it missed measured formation enthalpies by 0.03 eV per atom and volumes by 1% on average."}, "notes": ["A learned potential took the relaxation's first steps, and DFT finished it. No distortion of lower symmetry was looked for, except any that an order of spins or orbitals brings, so the crystal may be unstable against one.", "The values with spin–orbit coupling rest on a further run, with no atom moved and the spins started along c. All the others leave it out. With Pa to Cm we haven't tested the coupling's effect on the formation energy against measurement, and it can differ much between functionals and between programs.", "The hull is built from a list of measured and predicted phases of these elements, in the same method. Most of those were relaxed by a learned potential and then loosely by DFT, which in a few left the potential's cell as it was.", "The energies of the metals with a U, and of O₂, F₂ and Cl₂, each have a shift that is fitted to measured formation enthalpies.", "A label such as O1 counts that element's sites, in the structure's order.", "The formation energy is relative to bcc Cs, Co's fitted energy, α-Np and O₂'s fitted energy.", "Our list of phases has no other structure of this formula, so none was compared.", "Neptunium has no stable isotope, so this crystal is radioactive.", "Its gap is called direct or indirect in the zone of the magnetic cell, which is twice as large as the crystal's primitive cell and folds its bands.", "In our tests on oxides, the gap in r²SCAN with a U missed measured ones by 0.5 eV on average, and was about as often too wide as too narrow.", "r²SCAN+U can choose the wrong magnetic order, or give one to a crystal that really has none."], "caution": "Some of these results are doubtful; see the notes after them.", "structure": {"cell": {"a": 5.583, "c": 11.249}, "sites": [["Cs", "4d", 0, 0.5, 0.25], ["Co", "2a", 0, 0, 0], ["Np", "2b", 0, 0, 0.5], ["O", "4e", 0, 0, 0.3352], ["O", "8h", 0.2328, 0.2328, 0]], "relaxed_in": "r²SCAN+U (U = 2.3 eV on Co)", "before_relaxation": {"source": "a calculated one from the Alexandria database", "space_group": "I4/mmm", "cell": {"a": 5.599, "c": 11.688}, "sites": [["Cs", "4d", 0, 0.5, 0.25], ["Co", "2a", 0, 0, 0], ["Np", "2b", 0, 0, 0.5], ["O", "4e", 0, 0, 0.3379], ["O", "8h", 0.2333, 0.2333, 0]]}}, "values": {"formation_energy_eV_per_atom": -2.125, "energy_above_hull_meV_per_atom": 134, "band_gap_eV": 0.62, "gap_is_direct": true, "least_direct_gap_eV": 0.62, "density_g_per_cm3": 6.23, "volume_Å3_per_atom": 17.53, "magnetic_order": "antiferromagnetic", "kind_of_order_is_decided_in_this_method": true, "net_moment_μB_per_formula_unit": 0.0, "formation_energy_with_spin_orbit_eV_per_atom": -2.16, "band_gap_with_spin_orbit_eV": 0.52, "dimensions_of_bonding": 3, "is_polar": false, "nearest_neighbours_Å": {"Co–O": 1.84, "Np–O": 1.85, "Cs–O": 2.95}, "neighbours": {"Cs": "12 O (4 at 2.95 and 8 at 3.44 Å)", "Co": "4 O at 1.84 Å [CoO₄ square]", "Np": "6 O (2 at 1.85 and 4 at 2.11 Å, the nearest two 180° apart) [NpO₆ octahedron, uneven bonds]", "O1": "1 Np at 1.85 Å and 4 Cs at 2.95 Å", "O2": "1 Co at 1.84 Å, 1 Np at 2.11 Å and 4 Cs at 3.44 Å"}, "shortest_distances_of_other_pairs_Å": {"Cs–Cs": 3.95, "Co–Np": 3.95, "Cs–Co": 3.96, "Cs–Np": 3.96}, "lowest_mixture_of_other_formulas": [{"formula": "Cs2NpO4", "space_group": "I4/mmm", "share_of_atoms": 0.4, "formation_energy_eV_per_atom": -2.785, "structure_is_from": "the Materials Project"}, {"formula": "Cs3Co7O14", "space_group": "P1", "share_of_atoms": 0.343, "formation_energy_eV_per_atom": -1.288, "structure_is_from": "our own calculations"}, {"formula": "CsNpO4", "space_group": "P2_1/c", "share_of_atoms": 0.257, "formation_energy_eV_per_atom": -2.738, "structure_is_by_analogy": true}], "energy_above_that_mixture_meV_per_atom": 134}, "notes_on_the_results": {"notes": ["Through its 4 O, Co shares corners with 4 Np. Through its 6 O, Np shares corners with 4 Co. That count leaves out Cs.", "Occupations of the d shells' natural orbitals, out of 1 for each spin, with U = 2.3 eV on Co: Co, majority 0.99 × 3, 0.96, 0.57 and minority 0.97, 0.96, 0.36, 0.15 × 2.", "The electrons with a U may settle in several states, and this is the lowest that a search found in this cell.", "Spin–orbit coupling changes the gap by at most a third, and on average narrows the direct gaps by under a third of the least one, so the bands are taken not to be inverted by it."]}, "run_times": {"relaxation_and_ground_state": ["The learned potential PET-OMat, first guess at the structure, which DFT may not use (10 atoms): 7 s on 4 vCPUs (AMD EPYC).", "r²SCAN+U single point, 15 runs: from 9 s (10 atoms, 75 k-points, light settings) to 68 s (10 atoms, 256 k-points, spin-polarised) on 4 vCPUs, summing to 7.7 min.", "r²SCAN+U single point, 7 runs (spin-polarised): from 13 s (20 atoms, 64 k-points, light settings) to 52 s (10 atoms, 128 k-points, light settings) on 16 vCPUs (Intel Xeon), summing to 2.9 min.", "r²SCAN+U search for the lowest filling of the orbitals, 3 runs (spin-polarised, light settings): from 32 s (20 atoms, 8 k-points) to 2.2 min (10 atoms, 16 k-points) on 4 vCPUs (Intel Xeon), summing to 3.8 min.", "r²SCAN+U relaxation (10 atoms, 147 k-points, spin-polarised, 7 steps): 52 s on 16 vCPUs (Intel Xeon).", "r²SCAN+U single point with band energies, 3 runs (20 atoms, spin-polarised): from 22 s (48 k-points, bands at 11 k-points) to 73 s (128 k-points, bands at 76 k-points) on 16 vCPUs (Intel Xeon), summing to 2.3 min.", "r²SCAN+U+SOC single point with band energies, 2 runs (20 atoms, 48 k-points): 2.3 min (bands at 11 k-points) and 11 min (with a search for the band edges over many further k-points) on 16 vCPUs (Intel Xeon).", "Together these used 6.0 vCPU-hours."]}}